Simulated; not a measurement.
{"formula": "Ca3BiN", "space_group": "Pm-3m", "property": "surface energy and band edges", "of": {"face": "(2 1 0)", "terminations": ["CaBi, with Ca2N at 1.09 Å beneath it as cut", "Ca2N, with CaBi at 1.09 Å beneath it as cut"]}, "method": {"name": "r²SCAN on a slab, with HSE06 for the band edges that are marked so", "program": "dft", "known_error": "We haven't tested such a face's values against measurement."}, "notes": ["The surface stress is rough: in our test on one face of a metal, it went from 0.8 to 1.9 N/m with the mesh and the thickness.", "The cut breaks 18.7 Ca–Bi (3.45 Å) and 5.6 Ca–N (2.44 Å) bonds per nm², for the two new faces together.", "The slab's two sides differ, so its energy and stress are their means, and any pair of numbers is in the order of the terminations.", "The slab is bare and stoichiometric. A learned potential (PET-OMat) chose its cut and starting positions, from which r²SCAN relaxed it, with its middle held. A reconstruction may have been missed.", "The remaining notes are on the crystal's structure and ground state.", "The ground state's two gaps alone don't show whether spin–orbit coupling has inverted the bands.", "Without spin–orbit coupling, the gap in r²SCAN of a compound of Pb, Bi or Po can be far wider than the real one, as it is in PbTe and Bi₂Te₃.", "With spin–orbit coupling a gap in r²SCAN is usually too narrow, unless the bands are inverted, so it needn't be nearer the real one than the gap without."], "caution": "Some of these results are doubtful; see the notes after them.", "structure": {"cell": {"a": 4.885}, "sites": [["Ca", "3c", 0, 0.5, 0.5], ["Bi", "1a", 0, 0, 0], ["N", "1b", 0.5, 0.5, 0.5]], "relaxed_in": "r²SCAN", "starting_structure": "a measured one from the Crystallography Open Database", "slab": {"atoms": 45, "thickness_A": 19.7, "surface_cell": {"a": 4.89, "b": 10.92, "gamma": 90.0}}}, "values": {"mean_surface_energy_J_per_m2": 1.14, "ionisation_energy_eV": null, "electron_affinity_eV": null, "mean_tensile_surface_stress_averaged_over_directions_N_per_m": 0.3, "outer_atoms_move_out_from_slab_middle_A": [{"Ca": -0.25, "Bi": -0.08}, {"Ca": {"least": -0.2, "greatest": 0.21}, "N": -0.14}]}, "ground_state": {"method": "r²SCAN", "program": "dft", "energy_above_hull_meV_per_atom": 0, "magnetic_order": "none"}, "notes_on_the_results": {"notes": ["Once relaxed, the slab seems to have an electric field inside, which tilts its levels from one face to the other. So its levels are unreliable, and aren't given as values.", "The slab has no gap, because its faces have states of their own or charge passes between them. Moments or a larger reconstruction could open a gap and lower the energy.", "The values leave out spin–orbit coupling, which takes the crystal's gap from 0.73 to 0.39 eV, and can move both band edges. If it inverts the bands, the real face may have states that cross the gap.", "Another cut of this face gives 1.06 J/m²."]}, "run_times": {"this_property": ["The learned potential PET-OMat, first guess at the structure, which DFT may not use (5 atoms): 9 s on 4 vCPUs (AMD EPYC).", "The learned potential PET-OMat, screening and relaxations of candidate slabs, 3 runs (at most 128 atoms): from 37 s (1 face) to 77 s (7 faces) on 16 vCPUs, summing to 2.6 min.", "r²SCAN single point, 11 runs: from 6 s (5 atoms, 300 k-points) to 57 s (30 atoms, 10 k-points, cell with vacuum) on 4 vCPUs, summing to 4.9 min.", "r²SCAN single point, 12 runs (cell with vacuum): from 25 s (25 atoms, 30 k-points) to 2.4 min (45 atoms, 60 k-points) on 16 vCPUs (AMD EPYC), summing to 13 min.", "r²SCAN relaxation in a fixed cell, 9 runs (cell with vacuum): from 35 s (25 atoms, 20 k-points, 5 steps) to 2.9 min (45 atoms, 32 k-points, 6 steps) on 16 vCPUs, summing to 12 min.", "r²SCAN single point with band energies, 3 runs (cell with vacuum): from 1.8 min (50 atoms, 18 k-points, bands at 18 k-points) to 3.2 min (90 atoms, 9 k-points, bands at 12 k-points) on 16 vCPUs, summing to 7.6 min.", "r²SCAN single point with band energies, 2 runs (5 atoms, bands at 1 k-point): 6 s (128 k-points) and 6 s (256 k-points) on 4 vCPUs (AMD EPYC).", "HSE06 single point (5 atoms, 128 k-points): 7 s on 16 vCPUs (AMD EPYC).", "HSE06 single point, 3 runs (cell with vacuum): from 8.5 min (25 atoms, 12 k-points) to 19 min (30 atoms, 10 k-points) on 16 vCPUs (AMD EPYC), summing to 40 min.", "HSE06 single point (60 atoms, 4 k-points, cell with vacuum): 32 min on 32 vCPUs (AMD EPYC).", "Together these used 37 vCPU-hours.", "These runs were for 5 cuts of its faces together."]}}